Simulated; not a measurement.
{"formula": "Na2CdGe2S6", "space_group": "Cc", "property": "relaxed structure and ground state", "method": {"name": "PBE", "program": "VASP 6.6.1", "in_general": "The crystal is relaxed with density functional theory in VASP, a plane-wave PAW code, using PBE, a GGA functional, with spin. DFT starts from a learned potential's guess (PET-MAD or PET-OMat) where that lies near the starting structure, and from the starting structure too where the guess goes far. A few collinear magnetic orders are tried wherever a moment survives, and the relaxation keeps the starting symmetry unless such an order lowers it. All this is at 0 K, for perfectly ordered crystals, without zero-point energy, spin–orbit coupling, a Hubbard U or long-range dispersion forces. VASP gives the energies, forces and stresses, and our own optimiser moves the atoms and the cell, with the stress corrected for the finite cutoff."}, "structure": {"cell": {"a": 7.473, "b": 12.821, "c": 11.798, "beta": 99.11}, "sites": [["Na", "4a", 0, 0.0132, 0], ["Na", "4a", 0.1029, 0.2971, 0.6398], ["Cd", "4a", 0.1628, 0.2487, 0.2923], ["Ge", "4a", 0.0353, 0.6384, 0.5158], ["Ge", "4a", 0.3542, 0.023, 0.7663], ["S", "4a", 0.0935, 0.0539, 0.2756], ["S", "4a", 0.1066, 0.431, 0.8507], ["S", "4a", 0.2952, 0.3412, 0.1312], ["S", "4a", 0.3485, 0.1861, 0.8185], ["S", "4a", 0.3611, 0.279, 0.4881], ["S", "4a", 0.3878, -0.0026, 0.5781]], "relaxed_in": "PBE", "starting_structure": "a measured one from the Crystallography Open Database", "before_relaxation": {"space_group": "Cc", "cell": {"a": 7.312, "b": 12.672, "c": 11.528, "beta": 98.87}, "sites": [["Na", "4a", 0, 0.0115, 0], ["Na", "4a", 0.1003, 0.3, 0.6318], ["Cd", "4a", 0.1667, 0.2487, 0.2923], ["Ge", "4a", 0.0409, 0.6372, 0.5148], ["Ge", "4a", 0.3569, 0.0246, 0.7662], ["S", "4a", 0.0958, 0.0547, 0.2756], ["S", "4a", 0.1126, 0.4341, 0.8487], ["S", "4a", 0.3017, 0.3436, 0.1314], ["S", "4a", 0.3496, 0.1869, 0.8219], ["S", "4a", 0.3713, 0.2794, 0.4874], ["S", "4a", 0.3872, 0.0006, 0.5772]]}}, "values": {"volume_Å3_per_atom": 25.37, "density_g_per_cm3": 2.95, "formation_energy_eV_per_atom": -0.685, "band_gap_eV": 2.2, "least_direct_gap_eV": 2.2, "magnetic_order": "none"}, "measured": ["Measured at an unlisted temperature: a = 7.312 Å, b = 12.672 Å, c = 11.528 Å and β = 98.87° (Li et al., Dalton Transactions, 2017; COD 7041835). The relaxed volume is 5.8% larger. In the measured cell, the relaxed fractional coordinates put every atom within 0.10 Å of its measured place."], "notes_on_the_results": {"notes": ["Relaxed Na₂CdGe₂S₆: space group Cc, 22 atoms in the primitive cell, 25.37 Å³ per atom, 2.95 g/cm³", "Neighbours: Na1 has 6 S at 2.86 to 3.35 Å. Na2 has 5 S at 2.84 to 3.06 Å. Cd has 4 S (1 at 2.55, 1 at 2.56 and 2 at 2.57 Å) [CdS₄ tetrahedron, angles 99 to 119°]. Ge1 and Ge2 have 4 S at 2.18 to 2.31 Å [GeS₄ tetrahedron, angles 98 to 116°]. S1 and S3 have 1 Ge at 2.20 Å, 1 Cd at 2.55 to 2.57 Å (Ge–S–Cd 96 to 106°) and 2 Na at 2.89 to 3.26 Å. S2 and S6 have 2 Ge at 2.28 to 2.31 Å (106 to 109° apart) and 2 Na at 2.90 to 3.35 Å. S4 has 1 Ge at 2.18 Å, 1 Cd at 2.56 Å (Ge–S–Cd 103°) and 1 Na at 2.93 Å. S5 has 1 Ge at 2.22 Å, 1 Cd at 2.57 Å and 2 Na at 2.84 and 2.86 Å. The shortest Cd–Ge distance is 3.56 Å, Ge–Ge 3.68 Å and Na–Ge 3.80 Å.", "Formation energy: −0.685 eV per atom, from bcc Na (space group Im-3m), hcp Cd (space group P6_3/mmc), Ge (space group Fd-3m) and orthorhombic S₈ (space group Fddd).", "Magnetism: no moments survive from a start with parallel spins.", "Band gap (PBE): 2.20 eV, direct, at Γ."]}, "run_times": {"this_calculation": ["The learned potential PET-MAD, first guess at the structure, which DFT may not use (22 atoms): 12 s on 4 vCPUs (AMD EPYC).", "VASP, PBE single point, 2 runs (22 atoms): 68 s (12 k-points, spin-polarised, light settings) and 82 s (45 k-points) on 32 vCPUs (AMD EPYC).", "The learned potential PET-OMat, finite-difference Hessian to precondition DFT's relaxation (22 atoms): 19 s on 4 vCPUs (AMD EPYC).", "VASP, PBE relaxation (22 atoms, 12 k-points, 4 steps): 3.0 min on 32 vCPUs (AMD EPYC).", "VASP, PBE single point with band energies (22 atoms, 18 k-points, bands at 58 k-points): 2.9 min on 32 vCPUs (AMD EPYC).", "Together these used 4.5 vCPU-hours."]}}